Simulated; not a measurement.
{"formula": "CuCd2NpO6", "space_group": "C2/m", "property": "orbital make-up of the electronic states", "method": {"name": "r²SCAN+U (U = 3 eV on Cu), with Löwdin's projections of the states", "program": "our DFT code", "known_error": "In our tests on eleven compounds of Cr to Ni, VASP's U, which acts on other orbitals than our DFT code's, gave the d states 1 to 9 points more of the valence edge, in one made the lowest empty state another band's, and moved the d states' centre up by up to 0.4 eV and the anion's p down by up to 0.6 in the five where those were compared, while another choice of orbitals often changes a share by 10 to 60% of itself."}, "notes": ["Our DFT code projects the states on free atoms' orbitals, made orthogonal by Löwdin's method, and our own script averages over energy, so counts and shares are approximate.", "A shell's centre is the mean energy of the middle 80% of its filled states, over all its element's atoms, and its marks are the means around their 10% and 90% points. Its count includes its share of the bonds, so a formally empty shell has one too.", "What a shell has below the lowest energy that is counted, as in the 2s bands of N, O and F, is left out, so its count can be short.", "In our tests against measurement (in arXiv:1505.05245 and arXiv:2007.11150), r²SCAN put the d states of Zn and Cd 1.6 to 3.2 eV too high.", "Energies are from the valence-band top, and states are counted down to −12 eV, or −17 for Cd 4d. A shell may have gaps between its marks, so its centre is a mean and needn't be a level. Weight in a distant band can pull a mark far out, and the centre too.", "The U lowers the filled states of the shell that it acts on and raises the empty ones, so these figures depend on its size.", "In reality the 5f states of Np are much changed by spin–orbit coupling and by correlation, which are left out, so their figures are only a rough guide.", "The shares of the highest filled and the lowest empty state are means over any states that are degenerate with them. Those within 0.3 eV can differ, since a flatter band nearby can outweigh that state.", "The rest of the states lies in shells that aren't named, such as most elements' outer s, or in no orbital, as between the atoms. Most metals' empty p shells aren't projected on, so their neighbours' counts and shares take in part of that weight.", "The d shell of Np is wide enough to take in part of the neighbours' states, so its weight in the filled states can be too high.", "The remaining notes are on the crystal's structure and ground state.", "A partly filled 5f shell has several states in r²SCAN, and a calculation can end in one that is up to 0.1 eV per atom above the lowest, with another gap and another ranking of the magnetic orders.", "The ground state's moments on neptunium are the spins alone, without the orbital moments that spin–orbit coupling brings. The real moments on neptunium, and their order, may be quite different, or they may vanish.", "r²SCAN puts the filled 5f levels of neptunium too high and the empty ones too low, so the real gap may be much wider than r²SCAN's, as it was by 1.5 to 2 eV in our tests of three dioxides.", "With spin–orbit coupling a gap in r²SCAN+U is usually too narrow, so it needn't be nearer the real one than the gap without.", "r²SCAN+U can choose the wrong magnetic order, or give one to a crystal that really has none."], "caution": "The crystal's structure or ground state is in some doubt; see the notes after the results.", "values": {"filled_shells": {"Cu 3d": {"electrons_per_atom": 9.2, "centre_eV": -3.55, "lower_mark_eV": -5.4, "upper_mark_eV": -1.6}, "Cd 4d": {"electrons_per_atom": 9.9, "centre_eV": -7.17, "lower_mark_eV": -7.4, "upper_mark_eV": -5.6}, "Np 6d": {"electrons_per_atom": 1.7, "centre_eV": -4.02, "lower_mark_eV": -6.3, "upper_mark_eV": -2.3}, "Np 5f": {"electrons_per_atom": 3.6, "centre_eV": -1.74, "lower_mark_eV": -3.9, "upper_mark_eV": -0.2}, "O 2p": {"electrons_per_atom": 4.8, "centre_eV": -2.79, "lower_mark_eV": -5.4, "upper_mark_eV": -1.0}}, "shares_within_0.3_eV_of_the_valence_band_top_percent": {"Np 5f": 74, "O 2p": 19, "Cu 3d": 5, "the rest": 2}, "shares_within_0.3_eV_of_the_conduction_band_bottom_percent": {"Np 5f": 54, "Cu 3d": 33, "O 2p": 9, "the rest": 4}, "shares_of_the_highest_filled_state_percent": {"O 2p": 52, "Np 5f": 29, "Cu 3d": 12, "Cd 4d": 1, "the rest": 5}, "shares_of_the_lowest_empty_state_percent": {"Np 5f": 57, "Cu 3d": 34, "O 2p": 5, "the rest": 3}}, "structure": {"cell": {"a": 10.064, "b": 5.623, "c": 5.313, "beta": 119.04}, "sites": [["Cu", "2a", 0, 0, 0], ["Cd", "4i", 0.2521, 0, 0.8096], ["Np", "2d", 0, 0.5, 0.5], ["O", "4i", 0.2957, 0, 0.4491], ["O", "8j", 0.0765, 0.2389, 0.8368]], "relaxed_in": "r²SCAN+U (U = 3 eV on Cu)", "starting_structure": "a calculated one from the Alexandria database"}, "ground_state": {"method": "r²SCAN+U", "program": "our DFT code", "energy_above_hull_meV_per_atom": 24, "magnetic_order": "antiferromagnetic"}, "notes_on_the_results": {"notes": ["The remaining notes are on the crystal's structure and ground state.", "The electrons with a U may settle in several states, and this is the lowest that a search found in this cell."]}, "run_times": {"this_property": ["Our DFT code, r²SCAN+U single point with density of states (20 atoms, 75 k-points, 770-point k-mesh for the density of states, spin-polarised): 2.6 min on 16 vCPUs (Intel Xeon)."]}}